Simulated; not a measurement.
{"formula": "Ba5Nb2O10", "space_group": "Cmc2_1", "property": "electric field gradients and quadrupole couplings", "method": {"name": "r²SCAN", "program": "dft", "known_error": "In our tests on 74 crystals, 83 quadrupole couplings of various elements lay typically 10% from the measured ones, and within 25% four times in five, though small ones can be far off."}, "notes": ["The gradients are for atoms at rest. Vzz is the tensor's principal value of largest size. A coupling is the size of eQVzz/h, for the isotope's tabulated quadrupole moment Q (Stone, IAEA, INDC(NDS)-0833, 2021). A site's number counts its element's sites in the structure's order.", "The remaining notes are on the crystal's structure and ground state.", "In a wide-gap oxide of Ti, V, Nb, Ta, Mo or W, the gap in r²SCAN is typically 0 to 15% below the measured edge of absorption, by our tests."], "caution": "Some of these results are doubtful; see the notes after them.", "values": {"sites": {"Ba1": {"Vzz_1e21_V_per_m2": -10.1, "asymmetry": 0.02, "isotope": "137Ba", "quadrupole_coupling_size_MHz": 57.9, "highest_NQR_line_MHz": 29.0}, "Ba2": {"Vzz_1e21_V_per_m2": -10.4, "asymmetry": 0.48, "isotope": "137Ba", "quadrupole_coupling_size_MHz": 59.6, "highest_NQR_line_MHz": 30.9}, "Ba3": {"Vzz_1e21_V_per_m2": -22.3, "asymmetry": 0.46, "isotope": "137Ba", "quadrupole_coupling_size_MHz": 127, "highest_NQR_line_MHz": 65.9}, "Ba4": {"Vzz_1e21_V_per_m2": 7.89, "asymmetry": 0.95, "isotope": "137Ba", "quadrupole_coupling_size_MHz": 45.0, "highest_NQR_line_MHz": 25.7}, "Ba5": {"Vzz_1e21_V_per_m2": -21.5, "asymmetry": 0.4, "isotope": "137Ba", "quadrupole_coupling_size_MHz": 123, "highest_NQR_line_MHz": 63.1}, "Nb1": {"Vzz_1e21_V_per_m2": 6.17, "asymmetry": 0.32, "Vzz_axis": "towards a neighbouring O", "isotope": "93Nb", "quadrupole_coupling_size_MHz": 47.7, "highest_NQR_line_MHz": 7.89}, "Nb2": {"Vzz_1e21_V_per_m2": -5.17, "asymmetry": 0.44, "Vzz_axis": "towards a neighbouring O", "isotope": "93Nb", "quadrupole_coupling_size_MHz": 40.0, "highest_NQR_line_MHz": 6.55}, "O1": {"Vzz_1e21_V_per_m2": -3.69, "asymmetry": 0.89, "isotope": "17O", "quadrupole_coupling_size_MHz": 2.29, "highest_NQR_line_MHz": 0.616}, "O2": {"Vzz_1e21_V_per_m2": 1.91, "asymmetry": 0.15, "isotope": "17O", "quadrupole_coupling_size_MHz": 1.18, "highest_NQR_line_MHz": 0.354}, "O3": {"Vzz_1e21_V_per_m2": -1.83, "asymmetry": 0.54, "isotope": "17O", "quadrupole_coupling_size_MHz": 1.13, "highest_NQR_line_MHz": 0.324}, "O4": {"Vzz_1e21_V_per_m2": -1.48, "asymmetry": 0.35, "isotope": "17O", "quadrupole_coupling_size_MHz": 0.917, "highest_NQR_line_MHz": 0.269}, "O5": {"Vzz_1e21_V_per_m2": 1.86, "asymmetry": 0.6, "isotope": "17O", "quadrupole_coupling_size_MHz": 1.15, "highest_NQR_line_MHz": 0.326}, "O6": {"Vzz_1e21_V_per_m2": -2.05, "asymmetry": 0.41, "isotope": "17O", "quadrupole_coupling_size_MHz": 1.27, "highest_NQR_line_MHz": 0.369}, "O7": {"Vzz_1e21_V_per_m2": -1.9, "asymmetry": 0.1, "isotope": "17O", "quadrupole_coupling_size_MHz": 1.18, "highest_NQR_line_MHz": 0.353}}}, "structure": {"cell": {"a": 6.045, "b": 10.603, "c": 18.197}, "sites": [["Ba", "4a", 0, 0.0038, 0], ["Ba", "4a", 0, 0.0047, 0.2302], ["Ba", "4a", 0, 0.3111, 0.3874], ["Ba", "4a", 0, 0.3245, 0.6139], ["Ba", "4a", 0, 0.3477, 0.8425], ["Nb", "4a", 0, 0.3356, 0.0355], ["Nb", "4a", 0, 0.3407, 0.1967], ["O", "4a", 0, 0.071, 0.366], ["O", "4a", 0, 0.193, 0.1272], ["O", "4a", 0, 0.4769, 0.9734], ["O", "4a", 0, 0.4874, 0.7332], ["O", "8b", 0.2218, 0.407, 0.1109], ["O", "8b", 0.2289, 0.2373, 0.9904], ["O", "8b", 0.2398, 0.2847, 0.2549]], "relaxed_in": "r²SCAN", "starting_structure": "a calculated one from the Alexandria database"}, "ground_state": {"method": "r²SCAN", "program": "dft", "energy_above_hull_meV_per_atom": 17, "magnetic_order": "none"}, "notes_on_the_results": {"notes": ["By Löwdin's projections, Nb1's d orbitals hold 3.14 electrons, and dxy + dx²−y² − (dxz + dyz)/2 − dz² is −0.01, with z along the axis of Vzz; Nb2's d orbitals hold 3.13 electrons, and dxy + dx²−y² − (dxz + dyz)/2 − dz² is −0.01, with z along the axis of Vzz. These counts move charge from anions to cations, so they compare only between sites with like neighbours, and to about 0.03 electron. A positive imbalance makes Vzz more positive, but uneven p orbitals, which aren't counted, often outweigh it.", "Where the asymmetry is near 1, Vzz's sign and axis say little."]}, "run_times": {"this_property": ["r²SCAN single point with electric field gradients (34 atoms, 72 k-points): 19 s on 16 vCPUs (AMD EPYC).", "r²SCAN single point (34 atoms, 72 k-points): 32 s on 16 vCPUs (AMD EPYC).", "Together these used 14 vCPU-minutes."]}}